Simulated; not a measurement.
{"formula": "KRhNpSe3", "space_group": "P2_1/m", "property": "relaxed structure and formation energy", "method": {"name": "r²SCAN+rVV10", "program": "dft", "known_error": "On compounds of Pa to Cm in our tests, with or without rVV10, it missed over 50 measured formation enthalpies by 0.07 to 0.08 eV per atom and 147 volumes by 2.2% on average."}, "notes": ["A learned potential took the relaxation's first steps, and DFT finished it. No distortion of lower symmetry was looked for, except any that an order of spins or orbitals brings, so the crystal may be unstable against one.", "The values with spin–orbit coupling rest on a further run, with no atom moved and the spins started along c. All the others leave it out. With Pa to Cm we haven't tested the coupling's effect on the formation energy against measurement, and it can differ much between functionals and between programs.", "The hull is built from a list of measured and predicted phases of these elements, in the same method. Most of those were relaxed by a learned potential and then loosely by DFT, which in a few left the potential's cell as it was.", "In our tests the cohesive energies of 22 transition metals missed by 0.4 eV per atom on average, and a compound carries its elements' errors in proportion.", "In our tests the cohesive energies of Th to Cm missed by up to 1 eV per atom.", "The states at the Fermi level are averaged over about 0.1 eV.", "A label such as Se1 counts that element's sites, in the structure's order.", "The formation energy is relative to bcc K, fcc Rh, α-Np and trigonal Se.", "Our list of phases has no other structure of this formula, so none was compared.", "A partly filled 5f shell has several states in r²SCAN, and a calculation can end in one that is up to 0.1 eV per atom above the lowest, with another gap and another ranking of the magnetic orders.", "The moments on neptunium are the spins alone, without the orbital moment, which opposes the spin and is usually as large or larger. The real moments on neptunium, and their order, may be quite different, or they may vanish.", "Neptunium has no stable isotope, so this crystal is radioactive.", "r²SCAN puts the filled 5f levels of neptunium too high and the empty ones too low, which can close a gap.", "r²SCAN+rVV10 can give a metal moments that are too large, or that the real one lacks, and can choose the wrong order."], "structure": {"cell": {"a": 8.925, "b": 4.112, "c": 9.411, "beta": 106.18}, "sites": [["K", "2e", 0.1929, 0.25, 0.2349], ["Rh", "2e", 0.0808, 0.25, 0.5872], ["Np", "2e", 0.6769, 0.25, 0.1549], ["Se", "2e", 0.1098, 0.25, 0.8621], ["Se", "2e", 0.5509, 0.25, 0.8365], ["Se", "2e", 0.7985, 0.25, 0.4713]], "relaxed_in": "r²SCAN+rVV10", "before_relaxation": {"source": "a calculated one from the Alexandria database", "space_group": "P2_1/m", "cell": {"a": 8.962, "b": 4.116, "c": 9.589, "beta": 107.75}, "sites": [["K", "2e", 0.199, 0.25, 0.2414], ["Rh", "2e", 0.083, 0.25, 0.5902], ["Np", "2e", 0.6797, 0.25, 0.1556], ["Se", "2e", 0.1158, 0.25, 0.8633], ["Se", "2e", 0.5444, 0.25, 0.8424], ["Se", "2e", 0.7925, 0.25, 0.4636]]}}, "values": {"formation_energy_eV_per_atom": -1.233, "energy_above_hull_meV_per_atom": 117, "cohesive_energy_eV_per_atom": 4.53, "band_gap_eV": 0.0, "states_at_fermi_level_per_eV_per_atom": 0.34, "unenhanced_sommerfeld_coefficient_mJ_per_K2_per_mol_of_atoms": 0.79, "density_g_per_cm3": 6.17, "volume_Å3_per_atom": 27.64, "magnetic_order": "antiferromagnetic", "kind_of_order_is_decided_in_this_method": true, "net_moment_μB_per_formula_unit": 0.0, "formation_energy_with_spin_orbit_eV_per_atom": -1.215, "band_gap_with_spin_orbit_eV": 0.0, "states_at_fermi_level_with_spin_orbit_per_eV_per_atom": 0.37, "dimensions_of_bonding": 3, "is_polar": false, "nearest_neighbours_Å": {"Rh–Se": 2.45, "Np–Se": 2.84, "K–Se": 3.28}, "neighbours": {"K": "7 Se at 3.28 to 3.43 Å", "Rh": "4 Se (3 at 2.45 and 1 at 2.53 Å) and 2 Rh at 2.77 Å [RhSe₄ tetrahedron, angles 105 to 114°]", "Np": "6 Se at 2.84 to 2.91 Å [NpSe₆ octahedron]", "Se1": "1 Rh at 2.53 Å, 2 Np at 2.84 Å and 3 K (2 at 3.31 and 1 at 3.38 Å)", "Se2": "3 Np (1 at 2.89 and 2 at 2.91 Å) and 2 K at 3.28 Å", "Se3": "3 Rh at 2.45 Å, 1 Np at 2.87 Å and 2 K at 3.43 Å"}, "shortest_distances_of_other_pairs_Å": {"Rh–Np": 3.45, "K–Rh": 3.72}, "lowest_mixture_of_other_formulas": [{"formula": "KNpSe2", "space_group": "R-3m", "share_of_atoms": 0.667, "formation_energy_eV_per_atom": -1.807, "structure_is_from": "Alexandria"}, {"formula": "Rh2Se3", "space_group": "Pbcn", "share_of_atoms": 0.278, "formation_energy_eV_per_atom": -0.523, "structure_is_from": "the Materials Project"}, {"formula": "Rh", "share_of_atoms": 0.056}], "energy_above_that_mixture_meV_per_atom": 117}, "notes_on_the_results": {"notes": ["Through its 4 Se, Rh shares edges with 2 Rh and 2 Np, and corners with 2 Rh (Rh–Se–Rh 114°) and 1 Np. Through its 6 Se, Np shares edges with 2 Rh and 4 Np, and a corner with 1 Rh. That count leaves out K."]}, "run_times": {"relaxation_and_ground_state": ["The learned potential PET-OMat, first guess at the structure, which DFT may not use (12 atoms): 10 s on 4 vCPUs (AMD EPYC).", "r²SCAN+rVV10 single point (12 atoms, 32 k-points, spin-polarised): 7.3 min on 4 vCPUs (Intel Xeon).", "r²SCAN+rVV10 single point, 14 runs (spin-polarised): from 39 s (12 atoms, 160 k-points, light settings) to 19 min (12 atoms, 294 k-points) on 16 vCPUs, summing to 68 min.", "r²SCAN+rVV10 relaxation, 3 runs (spin-polarised): from 5.1 min (12 atoms, 120 k-points, 7 steps) to 41 min (24 atoms, 70 k-points, 6 steps) on 16 vCPUs, summing to 68 min.", "r²SCAN+rVV10 single point with band energies (24 atoms, 144 k-points, bands at 131 k-points, spin-polarised): 9.5 min on 16 vCPUs (Intel Xeon).", "r²SCAN+rVV10 single point with density of states (24 atoms, 30 k-points, 240-point k-mesh for the density of states, spin-polarised): 9.7 min on 16 vCPUs (Intel Xeon).", "r²SCAN+rVV10+SOC single point with density of states (24 atoms, 30 k-points, 240-point k-mesh for the density of states): 49 min on 16 vCPUs (Intel Xeon).", "Together these used 55 vCPU-hours."]}}